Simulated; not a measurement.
{"formula": "GeAsSe", "space_group": "Pnna", "property": "point defect", "of": {"defect": "O on Se's site"}, "method": {"name": "HSE06 supercell at one k-point, with the atoms relaxed from where r²SCAN+rVV10 left them after a search in PBEsol, and corrected for its size, with r²SCAN+rVV10's changes of energy in a larger supercell of 96 atoms", "program": "VASP 6.6.1, with our DFT code for the band gap and the permittivities, and pydefect 0.10.1 for the correction", "known_error": "This sort of defect wasn't checked systematically, but donors' levels deeper than 0.1 eV were 0.3 eV from measured ones on average, and anion vacancies' 0.5 eV; those tests had no larger supercell and no relaxation in the hybrid."}, "notes": ["Charges from +2 to −2 were calculated, in a supercell of 48 atoms whose images lie 10.2 Å apart. There, at one mean-value k-point, away from Γ, VASP relaxed 20 defect structures with PBEsol, and then, with r²SCAN+rVV10, the best at each charge that the defect held. A relaxation stops, often at its first step in the second functional, once it is predicted to gain under 4 meV more in the first or 8 meV in the second, and that gain is counted. One that runs out of steps may have up to 50 meV left. The size correction (after Kumagai and Oba) uses a static permittivity of 7.4 to 12.9 by axis.", "An electron that might trap itself beside it wasn't sought. Only the nearest neighbours are listed, so longer bonds may be left out.", "The remaining notes are on the crystal's structure and ground state.", "The gap in r²SCAN+rVV10 is typically 20 to 30% too narrow, by our tests."], "caution": "Some of these results are doubtful; see the notes after them.", "values": {"host_band_gap_eV": 2.32, "stable_charges": [0], "transition_levels": []}, "structure": {"cell": {"a": 5.085, "b": 10.188, "c": 11.907}, "sites": [["Ge", "4c", 0.25, 0, 0.2343], ["Ge", "4d", 0.7052, 0.25, 0.25], ["As", "8e", 0.0785, 0.5855, 0.8688], ["Se", "8e", 0.0716, 0.6566, 0.39]], "relaxed_in": "r²SCAN+rVV10", "starting_structure": "a measured one from the Crystallography Open Database"}, "ground_state": {"method": "r²SCAN+rVV10", "program": "our DFT code", "energy_above_hull_meV_per_atom": 0, "magnetic_order": "none"}, "notes_on_the_results": {"notes": ["VASP then relaxed the perfect cell and three of the defect's structures in HSE06, on the same lattice but without dispersion forces. The perfect cell's atoms moved by up to 0.03 Å, which gained 0.05 eV, and the defect's structures were given the same moves beforehand. The valence-band top is the perfect cell's highest level, moved by r²SCAN's step from its k-point to the true top. The gap of 2.32 eV is HSE06's by our DFT code on r²SCAN's structure, plus the 0.05 eV by which relaxing widened it at the cell's k-point.", "With r²SCAN+rVV10, VASP also relaxed the states that are stable or nearly so in a larger supercell, of 96 atoms whose images lie 14.4 Å apart, and corrected them likewise. That changed their energies by −0.10 eV at 0 and +0.19 eV at −2. HSE06 wasn't run in that cell, and its energies at those charges are given the same changes.", "The defect is neutral at every Fermi level, with no level found in the gap. No positive state was found to be stable in the gap. No negative state was found to be stable in the gap (though the crossing (0/−2) lies only 0.02 eV inside the conduction band).", "Counting from the valence-band top, the study from r²SCAN+rVV10's energies, in HSE06's gap of 2.27 eV on r²SCAN's structure, has (0/−2) unsettled at 2.16 eV.", "At a charge of 0, it has 2 Ge at 1.82 Å, where Se had 2 Ge at 2.36 Å, and lies 0.7 Å off the site.", "The defect's own relaxation in HSE06 gained 0.02 eV at +2, 0.01 eV at 0 and 0.02 eV at −2.", "At a charge of +2 at least one starting structure didn't settle, or rearranged the whole cell, and is left out."]}, "run_times": {"this_property": ["Our DFT code, r²SCAN single point (24 atoms, 16 k-points): 13 s on 4 vCPUs (AMD EPYC).", "Our DFT code, r²SCAN single point (24 atoms, 72 k-points): 9 s on 16 vCPUs (AMD EPYC).", "Our DFT code, r²SCAN single point with band energies, 3 runs (24 atoms, 16 k-points): from 11 s (bands at 36 k-points) to 13 s (bands at 52 k-points) on 16 vCPUs (AMD EPYC), summing to 36 s.", "Our DFT code, r²SCAN single point with band energies (24 atoms, 32 k-points, bands at 4 k-points): 28 s on 4 vCPUs (AMD EPYC).", "Our DFT code, HSE06 single point with band energies (24 atoms, 20 k-points, bands at 10 k-points): 6.6 min on 32 vCPUs (AMD EPYC).", "Our DFT code, r²SCAN DFPT Γ-point phonons, permittivity and Born charges with their ground state (24 atoms, 36 k-points, further k-points of its own for the field's response): 2.3 min on 16 vCPUs (AMD EPYC).", "pydefect, finite-size charge corrections, 23 runs: 2 to 4 s each on 4 vCPUs, summing to 57 s.", "Its runs, timed or not, include those on the perfect crystal, and the semilocal search for the defect's structures."]}}